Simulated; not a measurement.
{"material": "rock-salt MgO with 1 Sr for Mg in 16 formula units, stress-free", "wanted": "its energy against competing phases", "series": ["rock-salt MgO with 1 M for Mg in 16 formula units, stress-free: M changes", "rock-salt MgO with n times 1 Sr for Mg, with its cations in a quasi-random order, stress-free: the share changes", "rock-salt MO with 1 Sr for M in 16 formula units, stress-free: M changes"], "method": "Plane-wave PAW DFT in VASP 6.6.1 (a patched build, r10), at 0 K and without spin, in a neutral periodic cell, Mg₁₅SrO₁₆. It has a cutoff of 600 eV, mostly the GW potentials, a correction for Pulay stress, and 16 k-points, moved a quarter of a step off Γ. The learned potential PET-MAD searched for distortions from 34 shaken starts, and PBEsol relaxed its lowest minimum. Each functional relaxed the atoms and the lattice itself, and went on downhill wherever a vibration at Γ was unstable, alone or with a strain, whose stiffness was taken from the learned potential. So only distortions with this cell's period were tried. Each other phase has its own search and relaxations, in a cell and on a k-mesh of its own. HSE06's energies are for the r²SCAN+rVV10 structures, as PBEsol's on a fine k-mesh plus the hybrid's change from it on a coarse one.", "definitions": "A formula unit is that of the undoped host, MgO, with its share of any added or missing atoms. Energies have no zero-point or thermal part, and no surfaces. A cell's framework is the bonds of the cations on Mg's sites, up to 1.3 times each one's mean length. The cell counts as its phase while it keeps most of the ideal framework's bonds, gains few others, and keeps roughly its shape, so it may be tilted, distorted, or rebuilt around a dopant. Coordinations are Hoppe's effective ones. Other compounds of these elements, which weren't tried, may lie lower.", "known_errors": ["Against measurements, where the first method is judged by marks that were set beforehand.", "Whether (Be,Mg)O films grow as rock salt or as wurtzite, in r²SCAN+rVV10, PBEsol, the LDA and HSE06: it's right in 2, 2, 2 and 2 of 2 (mark 100%). That passes.", "No energy of splitting has a check against measurements.", "In four cases, finer k-meshes moved these energies by up to 1.5 meV per formula unit (6% of that difference), and HSE06's by up to 4 meV (1% of that one).", "A doped cell is one arrangement, and not an average over them. So the arrangement, and the cell's shape, can decide the sign of a change, and of a trend with the share.", "The learned potential slightly favours polar forms. Of the first 135 cells that were searched again from another seed, two ended lower, by 1 and 4 meV per formula unit. "], "a_formula_unit_could_split_into": {"rock-salt MgO": 0.937, "rock-salt SrO": 0.063}, "its energy over the compounds into which it could split, in meV per formula unit": {"r²SCAN+rVV10": 164.7, "PBEsol": 138.9, "LDA": 148.1, "HSE06": 157.7, "methods_agree_on_the_sign": "yes"}, "each_phase_in_r²SCAN+rVV10": {"rock-salt": {"space_group": "Im-3m", "a_b_c_A": [4.27, 4.27, 4.27], "volume_per_formula_unit_A3": 19.46, "mean_bond_A_and_coordination": {"Mg": [2.118, 5.9], "Sr": [2.304, 6.0]}, "framework's_bonds": {"ideal": 96, "lost": 0, "new": 0}, "largest_shift_from_an_ideal_site_A": 0.17, "HSE06_gap_eV": 6.17}, "rock-salt MgO": {"space_group": "Fm-3m", "a_b_c_A": [4.187, 4.187, 4.187], "volume_per_formula_unit_A3": 18.35, "mean_bond_A_and_coordination": {"Mg": [2.093, 6.0]}, "framework's_bonds": {"ideal": 48, "lost": 0, "new": 0}, "largest_shift_from_an_ideal_site_A": 0.0, "HSE06_gap_eV": 6.66}, "rock-salt SrO": {"space_group": "Fm-3m", "a_b_c_A": [5.142, 5.142, 5.142], "volume_per_formula_unit_A3": 33.99, "mean_bond_A_and_coordination": {"Sr": [2.571, 6.0]}, "framework's_bonds": {"ideal": 48, "lost": 0, "new": 0}, "largest_shift_from_an_ideal_site_A": 0.0, "HSE06_gap_eV": 4.81}}, "run_times": ["a search with the learned potential PET-MAD, 3 runs (16 to 32 atoms): 26 to 70 s each on 16 vCPUs (AMD EPYC).", "PBEsol relaxation in VASP, 2 runs (32 atoms): 74 to 80 s each on 32 vCPUs (AMD EPYC, Intel Xeon).", "PBEsol forces on displaced atoms in VASP (32 atoms): 465 s on 32 vCPUs (AMD EPYC).", "r²SCAN+rVV10 relaxation in VASP (32 atoms): 589 s on 32 vCPUs (AMD EPYC).", "PBEsol permittivity and Born charges by perturbation theory in VASP, 2 runs (32 atoms): 395 to 1,233 s each on 32 vCPUs (AMD EPYC).", "r²SCAN+rVV10 forces on displaced atoms in VASP, 2 runs (32 atoms): 299 to 397 s each on 32 vCPUs (AMD EPYC, Intel Xeon).", "r²SCAN+rVV10 relaxation under constant forces in VASP (32 atoms): 433 s on 32 vCPUs (Intel Xeon).", "r²SCAN+rVV10 levels on a fine mesh in VASP (32 atoms): 151 s on 32 vCPUs (AMD EPYC).", "PBEsol relaxation under constant forces in VASP (32 atoms): 108 s on 32 vCPUs (AMD EPYC).", "PBEsol levels on a fine mesh in VASP, 2 runs (32 atoms): 93 to 122 s each on 32 vCPUs (AMD EPYC, Intel Xeon).", "LDA relaxation in VASP (32 atoms): 108 s on 32 vCPUs (AMD EPYC).", "LDA forces on displaced atoms in VASP (32 atoms): 119 s on 32 vCPUs (Intel Xeon).", "LDA permittivity and Born charges by perturbation theory in VASP (32 atoms): 1,448 s on 32 vCPUs (AMD EPYC).", "LDA relaxation under constant forces in VASP (32 atoms): 84 s on 32 vCPUs (AMD EPYC).", "LDA levels on a fine mesh in VASP (32 atoms): 124 s on 32 vCPUs (AMD EPYC).", "HSE06 single point in VASP, 3 runs (16 to 32 atoms): 140 to 660 s each on 32 vCPUs (AMD EPYC).", "dielectric-dependent hybrid single point in VASP (32 atoms): 607 s on 32 vCPUs (Intel Xeon).", "PBEsol relaxation in VASP, 4 runs (16 atoms): 27 to 211 s each on 16 vCPUs (AMD EPYC, Intel Xeon).", "PBEsol forces on displaced atoms in VASP, 2 runs (16 atoms): 86 to 356 s each on 16 vCPUs (AMD EPYC).", "r²SCAN+rVV10 relaxation in VASP, 2 runs (16 atoms): 439 to 925 s each on 16 vCPUs (AMD EPYC).", "PBEsol permittivity and Born charges by perturbation theory in VASP, 2 runs (16 atoms): 111 to 752 s each on 16 vCPUs (AMD EPYC, Intel Xeon).", "r²SCAN+rVV10 forces on displaced atoms in VASP, 2 runs (16 atoms): 383 to 888 s each on 16 vCPUs (AMD EPYC).", "LDA relaxation in VASP, 2 runs (16 atoms): 36 to 299 s each on 16 vCPUs (AMD EPYC, Intel Xeon).", "LDA forces on displaced atoms in VASP, 2 runs (16 atoms): 42 to 158 s each on 16 vCPUs (AMD EPYC, Intel Xeon).", "PBEsol levels on a fine mesh in VASP, 2 runs (16 atoms): 38 to 141 s each on 16 vCPUs (Intel Xeon)."]}